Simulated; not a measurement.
{"formula": "CuPuBr6", "space_group": "C2/m", "property": "magnetic ground state among collinear orders", "method": {"name": "r²SCAN+rVV10", "program": "dft", "known_error": "On compounds of Ce, Yb and the actinides in our tests, it told rightly whether a magnet has a net moment or is an antiferromagnet in 29 of 41, and gave moments to 30 of 43 that have no magnetic order."}, "notes": ["The moments are spins alone, and a site's is that within a sphere whose radius is about 0.4 of its atom's shortest bond.", "A label such as Br1 counts that element's sites, in the structure's order.", "The values with spin–orbit coupling rest on a further run, with no atom moved and the spins started along c. All the others leave it out. A small change in an actinide's spin doesn't show that the coupling matters little.", "r²SCAN binds monovalent Cu in halides too weakly against divalent Cu and the metal, by 0.3 to 0.5 eV for each Cu atom in our tests against measurement. So it makes the real CuCl, CuBr and CuI unstable, and halides with less Cu too stable.", "A partly filled 5f shell has several states in r²SCAN, and a calculation can end in one that is up to 0.1 eV per atom above the lowest, with another gap and another ranking of the magnetic orders.", "The moments on plutonium are the spins alone, without the orbital moment, which opposes the spin and is usually as large or larger. The real moments on plutonium, and their order, may be quite different, or they may vanish. With five 5f electrons plutonium's real moment is about 1 μB at most, and with six it is zero, so a larger spin here doesn't mean a larger real moment.", "r²SCAN puts the filled 5f levels of plutonium too high and the empty ones too low, so the real gap may be much wider than r²SCAN's, as it was by 1.5 to 2 eV in our tests of three dioxides.", "With spin–orbit coupling a gap in r²SCAN+rVV10 is usually too narrow, so it needn't be nearer the real one than the gap without."], "caution": "Some of these results are doubtful; see the notes after them.", "structure": {"cell": {"a": 6.832, "b": 11.173, "c": 6.823, "beta": 111.24}, "sites": [["Cu", "2a", 0, 0, 0], ["Pu", "2d", 0, 0.5, 0.5], ["Br", "4i", 0.2665, 0, 0.7431], ["Br", "8j", 0.2142, 0.1594, 0.2249]], "relaxed_in": "r²SCAN+rVV10", "starting_structure": "a calculated one from the Alexandria database"}, "values": {"magnetic_order": "ferrimagnetic", "kind_of_order_is_decided_in_this_method": true, "net_moment_μB_per_formula_unit": 3.0, "magnetisation_T": 0.14, "site_moments_μB": {"Cu": -0.5, "Pu": 4.08, "Br1": -0.09, "Br2": -0.12}, "with_spin_orbit": {"sizes_of_spin_moments_μB": {"Cu": 0.49, "Pu": 3.87}, "net_spin_moment_μB_per_formula_unit": 2.89}, "without_it_on_the_same_k_points": {"sizes_of_spin_moments_μB": {"Cu": 0.5, "Pu": 4.08}, "net_spin_moment_μB_per_formula_unit": 3.0}}, "ground_state": {"method": "r²SCAN+rVV10", "program": "dft", "energy_above_hull_meV_per_atom": 41}, "notes_on_the_results": {"notes": ["By their coarse meshes of k-points, the list's energies can be several meV off.", "The pairs that Br bridges at over 140° are Cu–Br–Pu at 5.63 Å (179°), all opposed.", "This is the lowest state found from 14 collinear starts. The list's distances and energies, per Pu, are from rougher runs with fewer k-points, on the structure relaxed from parallel spins. With the two compared states relaxed and with the full k-points, the lowest of them no longer lies lower. Some spins of a parallel start turned over by themselves, so there is no relaxed parallel state to compare with. The list leaves out further states, from +16.8 up."]}}